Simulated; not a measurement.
{"formula": "Ba6Bi2SbP", "space_group": "P2_1/c", "property": "effective masses", "method": {"name": "r²SCAN+rVV10 without spin–orbit coupling or phonons, as the bare bands' conductivity masses, averaged over each edge's carriers at 300 K", "program": "The DFT code and BoltzTraP2 26.3.1", "known_error": "Without spin–orbit coupling, masses in compounds of Tl, Pb, Bi, Po or At can be far off, and in our tests on two lead chalcogenides were about four times the measured ones or more."}, "notes": ["A carrier's mass is the harmonic mean over directions.", "The distance to the next band is the least at one k-point, among the states within 0.1 eV of the edge.", "Spin–orbit coupling on its heavy atoms can change the masses markedly.", "Spin–orbit coupling splits a degenerate valence top, and can make the holes' density-of-states mass lighter.", "Coordinates of k are in the reciprocal axes of the conventional cell.", "The remaining notes are on the crystal's structure and ground state.", "Without spin–orbit coupling, the gap in r²SCAN+rVV10 of a compound of Pb, Bi or Po can be far wider than the real one, as it is in PbTe and Bi₂Te₃.", "With spin–orbit coupling a gap in r²SCAN+rVV10 is usually too narrow, so it needn't be nearer the real one than the gap without."], "structure": {"cell": {"a": 8.42, "b": 9.091, "c": 14.648, "beta": 125.04}, "sites": [["Ba", "4e", 0.1304, 0.181, 0.4357], ["Ba", "4e", 0.2569, 0.6978, 0.4319], ["Ba", "4e", 0.3959, 0.0655, 0.2595], ["Bi", "4e", 0.2219, 0.0799, 0.7494], ["Sb", "2a", 0, 0, 0], ["P", "2d", 0.5, 0, 0.5]], "relaxed_in": "r²SCAN+rVV10", "starting_structure": "a calculated one from the Alexandria database"}, "values": {"electron_mass_mₑ": 0.23, "electron_masses_by_direction_mₑ": {"at 19° from a": 0.22, "along b": 0.23, "at 19° from the normal to the ab plane": 0.26}, "electron_density_of_states_mass_mₑ": 0.22, "effective_density_of_conduction_states_at_300_K_per_cm3": 2.6e+18, "conduction_bottom_at": "Γ", "distance_to_the_next_conduction_band_eV": 0.57, "hole_mass_mₑ": 2.9, "hole_masses_by_direction_mₑ": {"along b": 2.5, "at 14° from the normal to the ab plane": 2.7, "at 14° from a": 3.6}, "hole_density_of_states_mass_mₑ": 6.6, "effective_density_of_valence_states_at_300_K_per_cm3": 4.3e+20, "valence_top_at": "zone-boundary point k = (0.5, 0.5, −0.5)", "distance_to_the_next_valence_band_eV": 0.0}, "ground_state": {"method": "r²SCAN+rVV10", "program": "dft", "energy_above_hull_meV_per_atom": 45, "magnetic_order": "none"}, "notes_on_the_results": {"notes": ["The valence band comes within 0.02 eV of its top at Γ too.", "Two bands meet at the valence top, to within 5 meV."]}, "run_times": {"this_property": ["r²SCAN+rVV10 single point with band energies, 6 runs (20 atoms, 24 k-points): from 21 s (bands at 22 k-points) to 2.0 min (bands at 320 k-points) on 16 vCPUs (AMD EPYC), summing to 7.0 min.", "BoltzTraP2, band interpolation and Boltzmann transport (20 atoms, 12 bands, 500 irreducible k-points): 14 s on 4 vCPUs (Intel Xeon).", "Together these used 1.9 vCPU-hours."]}}